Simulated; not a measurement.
{"formula": "Cs2Sc2TeSe3", "space_group": "P3m1", "property": "orbital make-up of the electronic states", "method": {"name": "r²SCAN+rVV10, with Löwdin's projections of the states", "program": "our DFT code", "known_error": "In our tests on 61 crystals, our DFT code and VASP agreed within 0.05 eV on a centre and 1 point on a share nine times in ten, but another choice of orbitals often changes a share by 10 to 60% of itself, and typically moves a centre by 0.1 eV, or by 0.3 for an early metal's d and 0.7 for a metal's p."}, "notes": ["Our DFT code projects the states on free atoms' orbitals, made orthogonal by Löwdin's method, and our own script averages over energy, so counts and shares are approximate.", "A shell's centre is the mean energy of the middle 80% of its filled states, over all its element's atoms, and its marks are the means around their 10% and 90% points. Its count includes its share of the bonds, so a formally empty shell has one too.", "Energies are from the valence-band top, and states are counted down to −17 eV. A shell may have gaps between its marks, so its centre is a mean and needn't be a level. Weight in a distant band can pull a mark far out, and the centre too.", "The shares of the highest filled and the lowest empty state are means over any states that are degenerate with them. Those within 0.3 eV can differ, since a flatter band nearby can outweigh that state.", "The rest of the states lies in shells that aren't named, such as most elements' outer s, or in no orbital, as between the atoms. Most metals' empty p shells aren't projected on, so their neighbours' counts and shares take in part of that weight.", "The empty d shell of Cs isn't projected on, so the other atoms' shares take in part of that weight.", "The d shell of Sc is wide enough to take in part of the neighbours' states, so its weight in the filled states can be too high.", "These states are calculated without spin–orbit coupling, which would split Cs 5p, Se 4p and Te 5p.", "The remaining notes are on the crystal's structure and ground state.", "Without spin–orbit coupling, a narrow gap in r²SCAN+rVV10 of a compound of Sb, Te, Hg or Tl can be too wide as well as too narrow.", "With spin–orbit coupling a gap in r²SCAN+rVV10 is usually too narrow, so it needn't be nearer the real one than the gap without."], "values": {"filled_shells": {"Cs 5p": {"electrons_per_atom": 6.0, "centre_eV": -9.47, "lower_mark_eV": -10.2, "upper_mark_eV": -9.2}, "Sc 3d": {"electrons_per_atom": 1.6, "centre_eV": null, "lower_mark_eV": null, "upper_mark_eV": -1.4}, "Te 5s": {"electrons_per_atom": 1.8, "centre_eV": -10.55, "lower_mark_eV": -11.1, "upper_mark_eV": -9.0}, "Te 5p": {"electrons_per_atom": 4.9, "centre_eV": -2.01, "lower_mark_eV": -3.6, "upper_mark_eV": -0.9}, "Se 4p": {"electrons_per_atom": 5.0, "centre_eV": -2.66, "lower_mark_eV": -3.8, "upper_mark_eV": -1.5}}, "shares_within_0.3_eV_of_the_valence_band_top_percent": {"Te 5p": 66, "Se 4p": 21, "Sc 3d": 10, "the rest": 2}, "shares_within_0.3_eV_of_the_conduction_band_bottom_percent": {"Sc 3d": 74, "Se 4p": 4, "the rest": 21}, "shares_of_the_highest_filled_state_percent": {"Te 5p": 68, "Se 4p": 24, "Sc 3d": 6, "the rest": 2}, "shares_of_the_lowest_empty_state_percent": {"Sc 3d": 70, "Se 4p": 3, "the rest": 26}}, "structure": {"cell": {"a": 4.083, "c": 16.743}, "sites": [["Cs", "1a", 0, 0, 0], ["Cs", "1b", "1/3", "2/3", 0.4861], ["Sc", "1c", "2/3", "1/3", 0.2433], ["Sc", "1c", "2/3", "1/3", 0.7586], ["Te", "1a", 0, 0, 0.6562], ["Se", "1a", 0, 0, 0.3295], ["Se", "1b", "1/3", "2/3", 0.1574], ["Se", "1b", "1/3", "2/3", 0.8431]], "relaxed_in": "r²SCAN+rVV10", "starting_structure": "a calculated one from the Open Quantum Materials Database"}, "ground_state": {"method": "r²SCAN+rVV10", "program": "our DFT code", "energy_above_hull_meV_per_atom": 12, "magnetic_order": "none"}, "notes_on_the_results": {"notes": ["Part of Sc 3d lies far down, among the s bands, which pull its lower mark down to −7.9 eV, and can pull its centre too, which comes out at −2.66 eV, so neither is given as a value.", "The highest energy at which Cs 5p holds most of the states is −8.98 eV, and the next band begins 4.55 eV above that."]}, "run_times": {"this_property": ["Our DFT code, r²SCAN+rVV10 single point with density of states (8 atoms, 192 k-points, 1,024-point k-mesh for the density of states): 25 s on 16 vCPUs (Intel Xeon)."]}}